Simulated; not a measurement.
{"material": "amorphous Hf₀.₈Mg₀.₂O₁.₈ on GaN", "family": "amorphous insulators on GaN and silicon carbide", "design": {"channel": "GaN", "host": "Hf", "guest": "Mg", "share": 0.2, "nitrogen": 0}, "what": "one cell of amorphous Hf₀.₈Mg₀.₂O₁.₈", "formula": "Hf28Mg7O63", "method": "Quenched from the melt with the learned potential PET-MAD, which also gave the vibrations, and relaxed with its cell in r²SCAN (our DFT code). The gap with vibrations is from one snapshot, so its difference from the gap at rest is noisy. A gap is at Γ. It passes over one filled level for every 20 anions, and up to as many empty ones that are spread over fewer than ten atoms. The optical permittivity is from r²SCAN in VASP.", "check_against_measurements": {"summary": "Barriers for holes were compared with 18 photoemission values from three groups, mostly of simple oxides on GaN. A change of insulator within one group's values was 0.63 eV off, against 1.03 eV for predicting no change, but among the metal oxides alone it was hardly better than predicting no change. Barriers for electrons failed the same check (1.6 eV off, no better than no change), and oxynitrides, the interface's own dipole and the other properties are unchecked.", "properties": {"barrier for holes": {"bar": "missed, with an error in a change of 0.63 eV, where 0.5 was allowed and predicting no change gives 1.03", "least_change_taken_as_resolved": "0.65 eV"}}, "failed": {"barrier for electrons": "an error in a change of 1.63 eV, against a bar of 0.50 and 1.60 for predicting no change"}}, "caveats": ["The hybrid's gaps of these glasses can miss those of real films by about 2 eV either way. Silica's is 9.9 eV against a measured 8.9 (Afanas'ev and Stesmans, 2000), and MgO's barriers on GaN are 2.3 eV for holes and 0.1 for electrons, against a measured 1.2 and 2.8 (Supardan and colleagues, 2019)."], "caution": "Some of these results are doubtful; see the notes after them.", "quench_ps": 13.8, "partly_crystallised": false, "density_g_cm3": 7.999, "optical_permittivity_zz": 3.808, "gap_ev": {"r2scan": 4.66, "hse06": 5.727, "dielectric_dependent_pbe0": 6.595, "dielectric_dependent_pbe0_with_vibrations": 6.156}, "cations": {"Hf": {"anions_around": 6.071, "median_bond_angstrom": 2.085}, "Mg": {"anions_around": 4.714, "median_bond_angstrom": 2.033}}, "largest_force_left_ev_angstrom": 0.033, "structure_from_learned_potential": {"lattice_angstrom": [[10.847, 0.0, 0.0], [0.0, 10.847, 0.0], [0.0, 0.0, 10.847]], "sites_fractional": [["O", 0.3748, 0.4778, 0.8695], ["Hf", 0.2266, 0.7921, 0.8044], ["Hf", 0.8865, 0.2594, 0.5604], ["Hf", 0.1933, 0.3169, 0.485], ["O", 0.0866, 0.0455, 0.2837], ["O", 0.5687, 0.3852, 0.3838], ["O", 0.5323, 0.7071, 0.306], ["Hf", 0.6299, 0.0954, 0.164], ["Hf", 0.9529, 0.1781, 0.283], ["Mg", 0.6719, 0.8649, 0.9586], ["O", 0.653, 0.5004, 0.8434], ["O", 0.7317, 0.2946, 0.649], ["Hf", 0.0851, 0.478, 0.7484], ["Hf", 0.3225, 0.5273, 0.048], ["O", 0.7607, 0.6149, 0.3254], ["O", 0.504, 0.2732, 0.6251], ["O", 0.8498, 0.6937, 0.9449], ["O", 0.4689, 0.6536, 0.9849], ["Hf", 0.44, 0.3267, 0.2389], ["O", 0.8803, 0.3561, 0.2361], ["Hf", 0.8719, 0.1373, 0.9685], ["Hf", 0.6807, 0.8121, 0.3333], ["O", 0.0334, 0.3098, 0.6719], ["O", 0.6957, 0.5946, 0.6051], ["O", 0.4737, 0.0251, 0.752], ["Mg", 0.1971, 0.9716, 0.5347], ["O", 0.3967, 0.7503, 0.7146], ["O", 0.8232, 0.1223, 0.1496], ["O", 0.2663, 0.0867, 0.0587], ["Hf", 0.1891, 0.2422, 0.9984], ["O", 0.2389, 0.4068, 0.6544], ["O", 0.0267, 0.2935, 0.4206], ["Hf", 0.9957, 0.8466, 0.3479], ["O", 0.2258, 0.4908, 0.426], ["O", 0.6269, 0.2964, 0.1517], ["O", 0.3526, 0.9093, 0.1944], ["Hf", 0.1603, 0.6109, 0.2978], ["O", 0.8596, 0.3524, 0.9852], ["O", 0.3202, 0.981, 0.4124], ["O", 0.2706, 0.1974, 0.827], ["O", 0.6653, 0.7816, 0.1227], ["Hf", 0.1098, 0.1262, 0.7285], ["O", 0.0252, 0.9321, 0.5055], ["O", 0.5681, 0.0125, 0.0122], ["O", 0.826, 0.9656, 0.9394], ["Hf", 0.4137, 0.0634, 0.922], ["O", 0.4575, 0.1424, 0.2157], ["O", 0.9781, 0.592, 0.1739], ["Hf", 0.3922, 0.3355, 0.7529], ["O", 0.9302, 0.5458, 0.673], ["O", 0.7126, 0.5225, 0.1073], ["Mg", 0.6233, 0.1592, 0.7273], ["O", 0.1051, 0.4162, 0.9283], ["O", 0.3084, 0.6741, 0.1901], ["O", 0.465, 0.4916, 0.1696], ["O", 0.1187, 0.7969, 0.2247], ["O", 0.691, 0.994, 0.6511], ["O", 0.1705, 0.6391, 0.7091], ["Hf", 0.7222, 0.4355, 0.2779], ["O", 0.8898, 0.8041, 0.7212], ["O", 0.6391, 0.9834, 0.2992], ["O", 0.7241, 0.1974, 0.885], ["O", 0.2659, 0.7206, 0.4428], ["O", 0.1731, 0.4777, 0.1646], ["Hf", 0.8519, 0.6057, 0.5052], ["Hf", 0.5447, 0.8775, 0.6669], ["Hf", 0.8234, 0.6791, 0.1214], ["Mg", 0.7865, 0.645, 0.7747], ["O", 0.3437, 0.8913, 0.9263], ["Hf", 0.279, 0.0718, 0.2585], ["Mg", 0.9401, 0.8394, 0.89], ["O", 0.5039, 0.2517, 0.8839], ["Hf", 0.9955, 0.4262, 0.0975], ["O", 0.1743, 0.9488, 0.7133], ["Hf", 0.2352, 0.8169, 0.0751], ["O", 0.855, 0.835, 0.2355], ["Hf", 0.6159, 0.4186, 0.5677], ["O", 0.3332, 0.3277, 0.0758], ["O", 0.9316, 0.1005, 0.6723], ["Hf", 0.3909, 0.8126, 0.3552], ["O", 0.0449, 0.1474, 0.9034], ["O", 0.2292, 0.6681, 0.9591], ["O", 0.105, 0.8582, 0.9425], ["O", 0.2918, 0.254, 0.3382], ["O", 0.4639, 0.5063, 0.6489], ["O", 0.8121, 0.8051, 0.4738], ["Mg", 0.2978, 0.5911, 0.5762], ["O", 0.0595, 0.2488, 0.1306], ["O", 0.5332, 0.8455, 0.4872], ["O", 0.0113, 0.6689, 0.4119], ["Hf", 0.8627, 0.9356, 0.6074], ["Hf", 0.6746, 0.3625, 0.964], ["Hf", 0.5035, 0.6152, 0.8128], ["O", 0.2039, 0.1516, 0.5717], ["O", 0.8022, 0.4236, 0.4635], ["O", 0.848, 0.1341, 0.429], ["O", 0.6282, 0.7685, 0.8002], ["Mg", 0.5474, 0.6467, 0.1405]]}, "structure_after_r2scan": {"lattice_angstrom": [[11.022, -0.197, -0.163], [-0.197, 10.817, 0.152], [-0.163, 0.152, 10.761]], "sites_fractional": [["O", 0.3688, 0.4804, 0.8725], ["Hf", 0.2254, 0.7882, 0.805], ["Hf", 0.8875, 0.2589, 0.5536], ["Hf", 0.1924, 0.3133, 0.4855], ["O", 0.0843, 0.0441, 0.2823], ["O", 0.5761, 0.3853, 0.3885], ["O", 0.5353, 0.7143, 0.306], ["Hf", 0.626, 0.0987, 0.1704], ["Hf", 0.9512, 0.173, 0.2799], ["Mg", 0.6707, 0.8746, 0.959], ["O", 0.6454, 0.5001, 0.8426], ["O", 0.7365, 0.2926, 0.6402], ["Hf", 0.0901, 0.4738, 0.7439], ["Hf", 0.3178, 0.528, 0.0525], ["O", 0.7623, 0.6138, 0.3181], ["O", 0.5081, 0.2782, 0.6409], ["O", 0.8539, 0.6909, 0.9401], ["O", 0.4661, 0.6562, 0.9886], ["Hf", 0.4416, 0.3249, 0.2454], ["O", 0.8815, 0.3518, 0.2324], ["Hf", 0.8684, 0.1428, 0.9664], ["Hf", 0.6915, 0.8094, 0.3161], ["O", 0.0394, 0.3086, 0.6606], ["O", 0.7062, 0.5914, 0.6025], ["O", 0.4813, 0.0331, 0.7625], ["Mg", 0.1944, 0.9731, 0.5374], ["O", 0.3951, 0.7555, 0.7255], ["O", 0.8155, 0.1206, 0.1464], ["O", 0.2586, 0.0831, 0.0616], ["Hf", 0.1841, 0.2383, 0.9987], ["O", 0.2445, 0.4036, 0.6555], ["O", 0.0287, 0.2836, 0.4151], ["Hf", 0.0021, 0.8506, 0.3422], ["O", 0.2177, 0.4884, 0.4267], ["O", 0.6268, 0.2978, 0.1587], ["O", 0.3538, 0.9128, 0.1979], ["Hf", 0.1579, 0.6125, 0.2969], ["O", 0.8567, 0.3559, 0.9794], ["O", 0.3133, 0.9756, 0.4157], ["O", 0.2709, 0.1968, 0.8318], ["O", 0.6716, 0.7778, 0.1175], ["Hf", 0.1086, 0.1211, 0.7285], ["O", 0.0227, 0.9342, 0.5033], ["O", 0.567, 0.0132, 0.0199], ["O", 0.8269, 0.9689, 0.9348], ["Hf", 0.4135, 0.0675, 0.9279], ["O", 0.4557, 0.1413, 0.2184], ["O", 0.9765, 0.5886, 0.1729], ["Hf", 0.3938, 0.3391, 0.761], ["O", 0.9387, 0.544, 0.6699], ["O", 0.7111, 0.5195, 0.104], ["Mg", 0.6298, 0.1576, 0.7207], ["O", 0.1055, 0.4146, 0.9264], ["O", 0.3045, 0.6737, 0.1895], ["O", 0.4601, 0.4928, 0.1769], ["O", 0.1231, 0.8004, 0.2246], ["O", 0.6915, 0.9957, 0.6474], ["O", 0.1764, 0.6357, 0.7042], ["Hf", 0.7298, 0.4311, 0.2789], ["O", 0.884, 0.8077, 0.7144], ["O", 0.6404, 0.9795, 0.3035], ["O", 0.7174, 0.1979, 0.8843], ["O", 0.2711, 0.7134, 0.4396], ["O", 0.1681, 0.4774, 0.1657], ["Hf", 0.8599, 0.6071, 0.5037], ["Hf", 0.5412, 0.8851, 0.6744], ["Hf", 0.8271, 0.6756, 0.1158], ["Mg", 0.7822, 0.6491, 0.7719], ["O", 0.3405, 0.896, 0.9273], ["Hf", 0.2786, 0.07, 0.2609], ["Mg", 0.9383, 0.8454, 0.8849], ["O", 0.4997, 0.2604, 0.9065], ["Hf", 0.9953, 0.425, 0.0937], ["O", 0.1693, 0.9465, 0.7157], ["Hf", 0.2357, 0.8194, 0.0752], ["O", 0.8635, 0.835, 0.2246], ["Hf", 0.6176, 0.4217, 0.5728], ["O", 0.3234, 0.3273, 0.0859], ["O", 0.9335, 0.0986, 0.6655], ["Hf", 0.3961, 0.8136, 0.3598], ["O", 0.0393, 0.1489, 0.8981], ["O", 0.2275, 0.6683, 0.9592], ["O", 0.104, 0.8531, 0.9401], ["O", 0.2965, 0.2512, 0.3457], ["O", 0.4668, 0.5104, 0.6502], ["O", 0.8145, 0.804, 0.464], ["Mg", 0.2996, 0.5858, 0.5757], ["O", 0.0503, 0.2437, 0.1235], ["O", 0.5184, 0.8469, 0.5011], ["O", 0.0146, 0.6718, 0.4107], ["Hf", 0.8567, 0.9383, 0.5948], ["Hf", 0.6711, 0.3621, 0.9656], ["Hf", 0.4993, 0.6189, 0.8177], ["O", 0.2083, 0.1499, 0.5772], ["O", 0.8165, 0.4256, 0.4589], ["O", 0.8433, 0.1302, 0.4253], ["O", 0.6287, 0.7702, 0.8019], ["Mg", 0.5504, 0.6436, 0.1435]]}, "notes_on_the_results": {"known_limit": "Against 12 measured cases on GaN and SiC, ten of this method's conduction edges were within about 0.8 eV, as often high as low. MgO's was about 3 eV too low, and that of an oxide of Al and Ti 1.5 eV too high. So a change in the barrier for electrons between insulators was no better than predicting none. "}, "run_times": ["r²SCAN and HSE06 on the channel's crystal in our DFT code (4 atoms): 11 s on 16 vCPUs (Intel Xeon).", "melt, quench and vibrations of the glass with PET-MAD, 6 runs (98 atoms): 1,162 to 2,651 s each on 4 vCPUs (AMD EPYC, Intel Xeon).", "r²SCAN relaxation of the glass in our DFT code, 6 runs (98 atoms): 187 to 298 s each on 16 vCPUs (AMD EPYC).", "levels of the glass in our DFT code, once with HSE06 and twice with dielectric-dependent PBE0, 6 runs (98 atoms): 358 to 426 s each on 16 vCPUs (AMD EPYC).", "melt and quench of the insulator on the channel with PET-MAD, 10 runs (289 atoms): 646 to 2,012 s each on 16 vCPUs (AMD EPYC, Intel Xeon).", "r²SCAN relaxation of the stack in our DFT code, 10 runs (379 atoms): 439 to 943 s each on 16 vCPUs (AMD EPYC, Intel Xeon)."]}